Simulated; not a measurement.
{"material": "amorphous Al₅₇Hf₄₃ oxynitride with 50% N", "family": "amorphous high-κ oxides", "design": {"base": "Hf", "second": "Al", "second_percent": 57, "third": null, "third_percent": 0, "fourth": null, "fourth_percent": 0, "nitrogen": 50}, "nominal_atomic_percent": {"Al": 24.03, "Hf": 18.13, "N": 28.92, "O": 28.92}, "method": "One cell of this glass, which learned potentials quenched from the melt and DFT then relaxed. One cell's values scatter about the glass's. Springs kept the hot anions from pairing. So fast a quench leaves more disorder than a real glass has, and the composition may really crystallise or unmix. VASP then calculated the cells in r²SCAN+rVV10 at one k-point, without spin. A cell counts as relaxed if no force is over 0.15 eV/Å. A learned potential proposes how the ions follow a strain or a field, and directions in which it slides are pinned. That can leave one cell's modulus a fifth too high. The moduli are Voigt's averages, an upper bound. Neighbours are counted within 1.32 times the cation's usual distance to its three nearest anions, and their means are over the cations. The mean bond length averages each kind of bond's median. The formation energy is from the elements' crystals and molecules, whose runs had their own cutoff and k-meshes, with no correction. The electrons' responses are plain r²SCAN's. The spectrum is of independent electrons on a finer mesh, with the empty bands raised by HSE06's shift. Tauc's line is fitted where α is 30,000 to 200,000 per cm, and no gap is given where it ends well below the cells' lowest transitions. The index is at 633 nm, from ε∞ in a finite field, with that spectrum's dispersion.", "check_against_measurements": {"summary": "Against measurements on dense films and bulk glasses of oxides and oxynitrides, this method's mean error, and its root-mean-square error in a change, were: density 1% low and 5% (45 cases); Young's modulus 18% low and 21% (29 cases); index 1% high and 3% (34 cases); dielectric constant κ 3% low and 37% (76 cases); Tauc gap 13% low and 23% (31 cases, and 1 with no value). Over amorphous materials of all sorts, they were 1% high and 2% for 50 bond lengths, and 1% high and 13% for 53 coordination numbers. No formation energy or thermal conductivity was compared.", "properties": {"density": {"bar": "met", "least_change_taken_as_resolved": "12%"}, "Young's modulus": {"bar": "missed, with an error in a change of 21% (23% among films), against a bar of 11% and 64% for predicting no change", "least_change_taken_as_resolved": "26%"}, "refractive index": {"bar": "missed, with an error in a change of 4.1% among films, against a bar of 3.5% and 19% for predicting no change", "least_change_taken_as_resolved": "7%"}, "dielectric constant κ": {"bar": "missed, with an error in a change of 37% (45% among films), against a bar of 15% and 90% for predicting no change", "least_change_taken_as_resolved": "57%"}, "Tauc gap": {"bar": "missed, with an error in a change of 23%, against a bar of 9% and 39% for predicting no change", "least_change_taken_as_resolved": "26%"}, "mean bond length": {"bar": "missed, with an error in a change of 2.7% among films, against a bar of 2% and 22% for predicting no change", "least_change_taken_as_resolved": "4%"}, "mean coordination number": {"bar": "missed, with an error in a change of 13% (15% among films), against a bar of 10% and 69% for predicting no change", "least_change_taken_as_resolved": "17%"}}}, "atoms_in_the_cell": {"Al": 24, "Hf": 19, "N": 30, "O": 29}, "density_g_per_cm3": 6.709, "youngs_modulus_gpa": 168.349, "mean_coordination": 4.837, "mean_bond_length_angstrom": 1.995, "formation_energy_ev_per_atom": -2.418, "bulk_modulus_gpa": 144.576, "shear_modulus_gpa": 64.456, "failures": [], "structure_from_the_learned_potential": {"cubic_cell_side_angstrom": 10.693, "positions_angstrom": {"Al": [[2.874, 5.402, 7.435], [6.998, 6.026, 8.003], [7.312, 0.382, 7.843], [7.398, 9.165, 10.264], [9.492, 7.779, 8.306], [1.253, 0.845, 2.707], [0.324, 9.176, 4.421], [3.522, 9.551, 8.958], [9.983, 0.35, 6.785], [5.83, 8.468, 7.275], [6.834, 9.932, 2.223], [7.921, 9.702, 4.929], [3.334, 2.441, 4.577], [4.413, 10.656, 2.637], [6.176, 7.631, 3.28], [0.676, 9.966, 8.652], [8.475, 3.602, 9.551], [8.115, 4.453, 2.984], [0.119, 1.405, 9.855], [10.614, 5.027, 7.578], [2.616, 8.49, 6.696], [1.551, 7.265, 9.437], [9.23, 1.018, 3.797], [1.862, 6.887, 4.696]], "Hf": [[2.467, 8.763, 1.444], [8.238, 6.508, 0.485], [2.912, 4.483, 10.642], [5.224, 7.317, 10.628], [10.452, 3.337, 1.096], [3.729, 5.449, 3.003], [2.3, 2.259, 8.001], [5.403, 3.13, 8.141], [5.61, 5.037, 5.447], [0.404, 3.746, 4.309], [7.422, 1.478, 0.489], [10.049, 9.012, 0.912], [4.799, 0.465, 6.179], [8.276, 3.375, 6.235], [6.167, 2.122, 3.53], [3.392, 1.519, 0.294], [0.633, 6.299, 2.276], [8.814, 6.585, 5.196], [5.996, 4.308, 0.736]], "N": [[3.781, 8.734, 10.58], [7.659, 4.872, 4.727], [2.436, 7.367, 2.901], [1.803, 5.154, 3.896], [5.691, 0.713, 1.529], [3.421, 1.867, 6.404], [1.93, 8.754, 8.419], [6.639, 8.173, 1.149], [4.232, 9.402, 7.142], [2.787, 0.186, 1.84], [7.316, 3.016, 2.067], [9.964, 4.535, 2.779], [7.69, 8.036, 4.255], [1.68, 2.147, 3.912], [2.51, 6.739, 6.347], [6.673, 5.845, 9.89], [8.471, 6.849, 7.175], [4.597, 3.706, 4.023], [5.075, 6.438, 4.05], [9.751, 10.354, 5.069], [1.001, 7.748, 0.466], [1.469, 2.38, 0.095], [9.314, 2.195, 10.456], [8.928, 8.147, 10.027], [6.684, 2.983, 9.92], [7.483, 0.336, 3.675], [6.83, 4.327, 7.342], [4.33, 5.704, 0.952], [0.569, 1.029, 8.025], [3.693, 3.172, 9.287]], "O": [[5.309, 9.234, 3.146], [7.158, 5.585, 1.972], [7.44, 0.08, 9.53], [1.177, 4.93, 0.882], [6.936, 9.812, 6.552], [0.149, 6.545, 8.524], [9.417, 2.469, 4.771], [4.451, 0.924, 4.14], [1.839, 9.159, 5.265], [10.268, 1.507, 2.365], [5.758, 1.17, 7.792], [10.165, 4.845, 5.859], [5.755, 6.771, 6.928], [6.551, 2.313, 5.498], [9.227, 4.776, 0.025], [8.566, 1.347, 7.154], [0.03, 7.37, 4.454], [9.926, 9.44, 7.735], [9.523, 7.302, 1.937], [2.792, 5.98, 9.185], [4.164, 3.196, 1.16], [1.508, 4.158, 7.604], [9.379, 3.87, 8.071], [3.192, 0.572, 9.21], [0.277, 10.387, 10.341], [0.538, 9.731, 2.689], [6.212, 8.482, 9.022], [8.279, 10.205, 1.112], [4.249, 4.451, 6.943]]}}, "structure_relaxed_by_dft": {"cubic_cell_side_angstrom": 10.681, "positions_angstrom": {"Al": [[2.862, 5.394, 7.432], [6.996, 6.011, 7.992], [7.327, 0.382, 7.844], [7.377, 9.157, 10.259], [9.482, 7.763, 8.288], [1.251, 0.854, 2.722], [0.307, 9.157, 4.395], [3.533, 9.553, 8.934], [9.985, 0.341, 6.77], [5.824, 8.473, 7.268], [6.782, 9.939, 2.206], [7.896, 9.687, 4.915], [3.325, 2.45, 4.638], [4.375, 10.648, 2.664], [6.169, 7.622, 3.218], [0.688, 9.953, 8.637], [8.481, 3.585, 9.544], [8.091, 4.439, 2.978], [0.16, 1.411, 9.842], [10.615, 5.014, 7.576], [2.626, 8.478, 6.675], [1.554, 7.251, 9.432], [9.197, 1.014, 3.774], [1.865, 6.894, 4.678]], "Hf": [[2.456, 8.762, 1.441], [8.244, 6.498, 0.482], [2.892, 4.442, 10.618], [5.2, 7.309, 10.605], [10.471, 3.345, 1.082], [3.706, 5.412, 2.979], [2.326, 2.238, 8.028], [5.399, 3.101, 8.081], [5.577, 5.096, 5.441], [0.389, 3.74, 4.306], [7.438, 1.483, 0.484], [10.027, 9.036, 0.901], [4.878, 0.489, 6.159], [8.287, 3.367, 6.258], [6.136, 2.14, 3.555], [3.532, 1.486, 0.314], [0.598, 6.306, 2.265], [8.794, 6.566, 5.17], [5.994, 4.302, 0.724]], "N": [[3.782, 8.754, 10.57], [7.618, 4.84, 4.727], [2.434, 7.339, 2.877], [1.769, 5.157, 3.893], [5.624, 0.722, 1.497], [3.488, 1.879, 6.446], [1.947, 8.741, 8.404], [6.615, 8.164, 1.164], [4.236, 9.405, 7.113], [2.764, 0.209, 1.846], [7.283, 3.007, 2.061], [9.94, 4.553, 2.763], [7.655, 8.009, 4.259], [1.666, 2.132, 3.973], [2.505, 6.723, 6.333], [6.669, 5.846, 9.874], [8.468, 6.828, 7.147], [4.588, 3.708, 4.06], [5.065, 6.425, 3.986], [9.728, 10.343, 5.047], [0.983, 7.746, 0.466], [1.509, 2.402, 0.06], [9.322, 2.184, 10.441], [8.906, 8.144, 10.007], [6.687, 2.985, 9.904], [7.449, 0.328, 3.655], [6.83, 4.316, 7.326], [4.323, 5.696, 0.933], [0.587, 1.02, 8.002], [3.744, 3.142, 9.307]], "O": [[5.283, 9.23, 3.145], [7.151, 5.584, 1.962], [7.452, 0.079, 9.53], [1.187, 4.935, 0.906], [6.942, 9.805, 6.55], [0.149, 6.531, 8.518], [9.334, 2.487, 4.713], [4.427, 0.948, 4.141], [1.827, 9.103, 5.231], [10.266, 1.528, 2.368], [5.763, 1.132, 7.845], [10.137, 4.802, 5.866], [5.762, 6.776, 6.913], [6.491, 2.184, 5.559], [9.221, 4.772, 0.012], [8.577, 1.349, 7.15], [0.007, 7.353, 4.427], [9.926, 9.421, 7.717], [9.495, 7.329, 1.923], [2.8, 5.968, 9.184], [4.151, 3.219, 1.204], [1.513, 4.141, 7.623], [9.373, 3.867, 8.068], [3.204, 0.582, 9.203], [0.285, 10.375, 10.324], [0.525, 9.718, 2.668], [6.189, 8.487, 9.014], [8.246, 10.193, 1.117], [4.247, 4.464, 6.954]]}}, "run_times": ["melt and quench on the learned potential PET-MAD-S 1.6 (with VASP's single points, to correct its pressure), 6 runs (97 to 102 atoms): 6,168 to 13,751 s each on 4 vCPUs (AMD EPYC).", "r²SCAN+rVV10 relaxation in VASP, 6 runs (97 to 102 atoms): 316 to 778 s each on 16 vCPUs (AMD EPYC).", "r²SCAN response to a field in VASP, 4 runs (97 to 102 atoms): 1,249 to 1,482 s each on 16 vCPUs (AMD EPYC, Intel Xeon).", "r²SCAN+rVV10 force constants in VASP, 4 runs (97 to 102 atoms): 567 to 857 s each on 16 vCPUs (AMD EPYC).", "r²SCAN+rVV10 elastic constants in VASP, 6 runs (97 to 102 atoms): 689 to 1,421 s each on 16 vCPUs (AMD EPYC, Intel Xeon).", "HSE06 levels in VASP, 4 runs (97 to 102 atoms): 136 to 161 s each on 16 vCPUs (AMD EPYC, Intel Xeon).", "r²SCAN optical spectrum in VASP, 4 runs (97 to 102 atoms): 445 to 796 s each on 16 vCPUs (AMD EPYC)."]}